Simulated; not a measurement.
{"material": "amorphous Ge₁₃Te₆₉Se₁₈", "family": "selector and phase-change alloys", "design": {"base": "Te", "second": "Ge", "second_percent": 13, "third": "Se", "third_percent": 18, "fourth": null, "fourth_percent": 0}, "nominal_atomic_percent": {"Ge": 13.0, "Se": 18.0, "Te": 69.0}, "method": "One cell of this glass, which learned potentials quenched from the melt and DFT then relaxed. One cell's values scatter about the glass's. The melts were cooled under a load, which was chosen to bring six trial glasses near their measured densities. So fast a quench leaves more disorder than a real glass has, and the composition may really crystallise or unmix. VASP then calculated the cells in r²SCAN+rVV10 at one k-point, without spin. A cell counts as relaxed if no force is over 0.15 eV/Å. A learned potential proposes how the ions follow a strain or a field, and directions in which it slides are pinned. That can leave one cell's modulus a fifth too high. The moduli are Voigt's averages, an upper bound. Neighbours are counted within 0.4 Å of the sum of their covalent radii but not across four-membered rings, and their means are over the atoms. The mean bond length averages each kind of bond's median. The formation energy is from the elements' crystals and molecules, whose runs had their own cutoff and k-meshes, with no correction. The electrons' responses are plain r²SCAN's. The spectrum is of independent electrons on a finer mesh, with the empty bands raised by HSE06's shift. Tauc's line is fitted where α is 100,000 to 400,000 per cm. The index is at 1550 nm, from that spectrum alone. The index leaves out the defects' absorption, below the Tauc gap or under 0.25 eV in r²SCAN. A nearly gapless cell's index can be a fifth from the others'.", "check_against_measurements": {"summary": "Against measurements on chalcogenide films and glasses, this method's mean error, and its root-mean-square error in a change, were: density 3% low and 4% (32 cases, and 1 with no value); Young's modulus 14% low and 20% (32 cases); index 7% high and 11% (18 cases); dielectric constant κ 4% high and 24% (8 cases, and 2 with no value); Tauc gap 22% low and 29% (27 cases). Over amorphous materials of all sorts, they were 1% high and 2% for 50 bond lengths, and 1% high and 13% for 53 coordination numbers. Between like materials the Tauc gap did no better than predicting no change. There were too few cases to judge dielectric constant κ. No formation energy or thermal conductivity was compared.", "properties": {"density": {"bar": "met", "least_change_taken_as_resolved": "10%"}, "Young's modulus": {"bar": "missed, with an error in a change of 20%, against a bar of 13% and 44% for predicting no change", "least_change_taken_as_resolved": "22%"}, "refractive index": {"bar": "missed, with an error in a change of 11%, against a bar of 3.5% and 22% for predicting no change", "least_change_taken_as_resolved": "13%"}, "mean bond length": {"bar": "missed, with an error in a change of 2.7% among films, against a bar of 2% and 22% for predicting no change", "least_change_taken_as_resolved": "4%"}, "mean coordination number": {"bar": "missed, with an error in a change of 13% (15% among films), against a bar of 10% and 69% for predicting no change", "least_change_taken_as_resolved": "17%"}}, "failed": {"Tauc gap, between like materials": "an error in a change of 29%, against a bar of 9% and 24% for predicting no change"}}, "atoms_in_the_cell": {"Ge": 13, "Se": 18, "Te": 69}, "density_g_per_cm3": 5.164, "youngs_modulus_gpa": 14.877, "mean_coordination": 2.32, "mean_bond_length_angstrom": 2.646, "formation_energy_ev_per_atom": 0.037, "static_dielectric_constant": 18.532, "refractive_index": 3.832, "tauc_gap_ev": 0.845, "bulk_modulus_gpa": 12.084, "shear_modulus_gpa": 5.745, "electronic_dielectric_constant": 12.346, "hse06_gap_between_levels_at_gamma_ev": 1.062, "failures": [], "structure_from_the_learned_potential": {"cubic_cell_side_angstrom": 15.056, "positions_angstrom": {"Ge": [[6.83, 10.443, 4.322], [8.601, 4.267, 1.834], [13.973, 11.571, 6.125], [12.202, 9.067, 4.075], [5.192, 5.345, 2.214], [11.189, 6.144, 2.598], [13.361, 0.309, 5.846], [2.661, 8.256, 2.537], [11.094, 9.574, 7.39], [14.286, 7.639, 4.106], [6.466, 12.632, 6.858], [4.981, 3.174, 4.677], [1.462, 13.827, 5.365]], "Se": [[14.836, 14.863, 4.054], [7.104, 10.344, 6.707], [1.156, 11.446, 5.39], [8.209, 7.184, 7.68], [10.442, 8.318, 5.463], [0.301, 8.564, 2.155], [11.314, 8.447, 1.945], [8.194, 14.071, 6.063], [6.946, 5.525, 0.599], [3.284, 6.364, 1.166], [13.268, 5.509, 3.614], [2.984, 8.262, 4.887], [10.434, 11.837, 6.987], [6.65, 1.651, 5.04], [6.086, 8.55, 3.336], [14.109, 2.393, 6.639], [3.919, 10.172, 1.826], [4.722, 2.97, 2.271]], "Te": [[10.977, 0.464, 4.903], [13.687, 9.386, 7.506], [4.632, 12.026, 5.035], [1.046, 6.882, 5.886], [14.322, 5.364, 10.076], [1.614, 14.639, 7.882], [9.978, 2.973, 11.134], [13.553, 13.571, 7.759], [1.921, 2.582, 1.582], [11.011, 5.534, 11.509], [7.19, 10.161, 12.432], [13.076, 5.8, 7.586], [3.924, 5.556, 7.581], [5.441, 13.246, 9.144], [8.661, 11.652, 3.009], [7.832, 10.438, 0.5], [7.954, 1.037, 7.634], [1.688, 9.234, 10.449], [5.531, 5.724, 4.816], [12.359, 11.658, 4.057], [4.159, 8.013, 13.472], [11.743, 3.46, 7.039], [8.074, 1.708, 2.154], [2.891, 9.716, 7.96], [14.113, 1.174, 10.085], [13.119, 8.611, 11.307], [9.917, 14.992, 9.508], [12.899, 8.562, 14.14], [12.345, 11.212, 14.627], [9.178, 1.238, 14.713], [7.194, 7.474, 11.576], [4.399, 14.297, 12.647], [0.198, 11.944, 1.53], [3.642, 3.981, 13.352], [6.217, 13.746, 1.493], [2.598, 2.727, 5.694], [12.135, 1.846, 2.77], [12.625, 1.817, 12.301], [1.399, 3.576, 9.869], [9.093, 5.586, 4.023], [0.755, 5.735, 13.144], [14.509, 5.553, 0.553], [4.969, 7.976, 8.346], [10.827, 4.664, 0.49], [9.189, 6.526, 13.295], [4.249, 0.399, 7.977], [9.286, 12.319, 9.257], [6.293, 3.112, 13.17], [6.125, 1.112, 11.31], [3.552, 14.286, 3.884], [4.39, 10.181, 11.754], [1.476, 4.294, 3.759], [1.369, 0.445, 11.623], [7.492, 3.978, 10.004], [12.739, 11.289, 10.904], [2.435, 11.299, 0.014], [15.04, 14.463, 0.424], [8.104, 13.073, 14.592], [0.377, 13.264, 12.866], [10.367, 11.258, 12.653], [1.448, 8.477, 13.844], [4.433, 0.309, 0.061], [14.344, 2.827, 0.52], [3.593, 5.11, 10.645], [0.64, 11.75, 10.11], [11.428, 14.309, 12.547], [8.631, 4.648, 7.53], [9.693, 8.491, 9.311], [11.69, 0.13, 0.501]]}}, "structure_relaxed_by_dft": {"cubic_cell_side_angstrom": 15.315, "positions_angstrom": {"Ge": [[6.88, 10.557, 4.535], [8.765, 4.645, 1.554], [14.179, 11.887, 6.186], [12.46, 9.261, 4.194], [5.349, 5.564, 2.342], [11.539, 6.266, 2.652], [13.588, 0.344, 5.796], [2.674, 8.353, 2.632], [11.309, 9.865, 7.489], [14.527, 7.826, 4.155], [6.383, 12.831, 6.933], [5.523, 3.423, 4.905], [1.509, 14.126, 5.471]], "Se": [[15.164, 15.14, 4.087], [7.068, 10.532, 6.933], [1.125, 11.749, 5.526], [8.29, 7.731, 7.942], [10.666, 8.57, 5.592], [0.333, 8.625, 2.181], [11.632, 8.577, 2.046], [7.97, 14.282, 5.965], [6.971, 6.1, 0.7], [3.303, 6.388, 1.396], [13.51, 5.663, 3.858], [2.972, 8.426, 4.994], [10.537, 12.132, 7.216], [7.728, 2.535, 5.453], [6.117, 8.754, 3.386], [14.253, 2.505, 6.41], [3.902, 10.216, 1.712], [5.324, 3.139, 2.513]], "Te": [[11.151, 0.171, 4.933], [13.919, 9.68, 7.507], [4.583, 12.102, 5.148], [1.037, 6.995, 5.841], [0.023, 5.946, 9.759], [1.639, 14.887, 8.004], [10.082, 3.194, 10.837], [13.776, 13.943, 7.79], [2.301, 2.486, 1.622], [11.182, 5.645, 11.561], [7.325, 10.303, 12.81], [13.176, 5.64, 8.04], [3.824, 5.46, 7.483], [5.585, 13.615, 9.242], [8.842, 11.665, 3.35], [8.037, 10.655, 0.859], [7.833, 1.065, 7.494], [1.617, 9.555, 10.695], [5.875, 6.048, 4.87], [12.622, 11.87, 4.087], [4.118, 7.931, 13.532], [12.381, 3.026, 8.201], [7.991, 2.141, 1.259], [2.914, 9.77, 8.18], [14.833, 1.444, 10.441], [13.296, 8.59, 11.555], [9.438, 14.744, 10.631], [13.382, 8.721, 14.404], [12.512, 11.294, 14.799], [9.721, 1.431, 14.598], [7.501, 7.679, 11.796], [4.923, 14.238, 12.79], [0.159, 12.03, 1.433], [2.927, 4.16, 13.513], [6.444, 14.337, 1.486], [3.152, 2.518, 5.729], [11.664, 1.959, 2.917], [12.906, 1.63, 12.385], [2.046, 4.119, 9.264], [9.4, 5.594, 3.928], [15.202, 5.875, 13.331], [14.684, 5.238, 0.649], [4.683, 7.782, 8.789], [11.209, 4.829, 0.486], [9.409, 6.502, 13.459], [4.253, 0.461, 8.111], [9.273, 12.256, 9.49], [5.546, 3.178, 13.807], [5.981, 1.453, 11.794], [3.65, 14.42, 3.986], [4.515, 10.206, 11.976], [1.862, 4.073, 3.873], [1.605, 0.222, 11.913], [7.67, 4.033, 9.677], [12.715, 11.189, 11.041], [2.312, 11.15, 15.21], [0.268, 14.563, 0.37], [8.205, 13.195, 15.047], [0.232, 13.395, 12.97], [10.377, 11.123, 12.943], [1.255, 8.395, 14.055], [4.097, 14.809, 15.239], [14.961, 2.494, 0.747], [3.401, 5.949, 11.442], [0.368, 11.934, 10.263], [11.733, 14.427, 12.271], [8.652, 5.268, 7.421], [10.086, 8.729, 9.494], [11.907, 0.356, 0.711]]}}, "run_times": ["melt and quench on a learned NEP in LAMMPS, and an anneal on PET-MAD-S 1.6, 6 runs (100 atoms): 685 to 1,204 s each on 4 vCPUs (AMD EPYC, Intel Xeon).", "r²SCAN+rVV10 relaxation in VASP, 6 runs (100 atoms): 1,206 to 2,623 s each on 16 vCPUs (AMD EPYC, Intel Xeon).", "r²SCAN response to a field in VASP, with no result, 2 runs: 129 to 11,090 s each on 16 vCPUs (AMD EPYC).", "r²SCAN+rVV10 elastic constants in VASP, 6 runs (100 atoms): 968 to 2,622 s each on 16 vCPUs (AMD EPYC).", "HSE06 levels in VASP, 4 runs (100 atoms): 187 to 294 s each on 16 vCPUs (AMD EPYC).", "r²SCAN optical spectrum in VASP, 4 runs (100 atoms): 517 to 1,164 s each on 16 vCPUs (AMD EPYC, Intel Xeon).", "r²SCAN response to a field in VASP, 2 runs (100 atoms): 2,505 to 5,045 s each on 16 vCPUs (AMD EPYC, Intel Xeon).", "r²SCAN+rVV10 force constants in VASP, 2 runs (100 atoms): 852 to 1,207 s each on 16 vCPUs (AMD EPYC)."]}